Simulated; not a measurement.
{"formula": "BaYZn3GaO7", "space_group": "P6_3mc", "property": "Seebeck coefficient against doping and temperature", "of": {"carriers": "electrons"}, "method": {"name": "Boltzmann equation at a constant relaxation time, on r²SCAN's bands with spin–orbit coupling", "program": "The DFT code and BoltzTraP2 26.3.1", "known_error": "In our only tests with gaps over 1 eV in r²SCAN, on three oxides and TiCoSb, whose gaps reach 2.2 eV, it fell short of all 14 measured coefficients, typically by a third. Our checks add no k-points between the lines that a note describes, so a value can occasionally be off by several times what they show, above all where many bands cross near an edge, as in a supercell."}, "notes": ["Each mass is that of one parabolic band with as many electrons and the same conductivity or Seebeck coefficient.", "The values without an axis are for grains of all orientations side by side.", "While one sign of carrier conducts, the coefficient depends on how the relaxation time changes with energy, and not on its length. The second set of values has scattering in proportion to the density of states, which in doped crystals missed measurements by more, nearly always falling short, and sometimes had the wrong sign.", "The highest power factor is sought among the dopings of 10¹⁷ to 10²¹ per cm³ that give the coefficient the carriers' own sign, and leave the Fermi level within 0.5 eV of the gap.", "Doping only moves the Fermi level in the static crystal's bands, which is crude at 10²¹ per cm³. Phonon drag and polarons are left out, and whether the crystal can be so doped or so heated isn't calculated.", "The remaining notes are on the crystal's structure and ground state.", "The gap in r²SCAN is typically 20 to 30% too narrow, by our tests."], "caution": "Some of these results are doubtful; see the notes after them.", "values": {"net_doping_per_cm3": [1e+18, 1e+19, 1e+20, 1e+21], "seebeck_coefficient_microvolt_per_K": {"300 K": [-353, -168, -47, null], "600 K": [-444, -250, -91, null], "900 K": [-498, -302, -128, null]}, "seebeck_coefficient_with_scattering_by_density_of_states_microvolt_per_K": {"300 K": [-308, -129, -26, null], "600 K": [-395, -204, -56, null], "900 K": [-446, -251, -84, null]}, "seebeck_coefficient_by_axis_microvolt_per_K": {"a": {"300 K": [-353, -169, -47, null], "600 K": [-444, -250, -91, null], "900 K": [-497, -302, -128, null]}, "c": {"300 K": [-353, -168, -47, null], "600 K": [-443, -250, -92, null], "900 K": [-498, -302, -129, null]}}, "conductivity_over_relaxation_time_1e18_per_ohm_m_s": {"300 K": [0.082, 0.81, 7.4, null], "600 K": [0.079, 0.78, 7.3, null], "900 K": [0.076, 0.75, 7.1, null]}, "conductivity_over_relaxation_time_by_axis_1e18_per_ohm_m_s": {"a": {"300 K": [0.083, 0.82, 7.5, null], "600 K": [0.08, 0.79, 7.3, null], "900 K": [0.077, 0.76, 7.1, null]}, "c": {"300 K": [0.081, 0.8, 7.3, null], "600 K": [0.077, 0.77, 7.1, null], "900 K": [0.074, 0.74, 7.0, null]}}, "fermi_level_above_the_conduction_band_bottom_eV": {"300 K": [-0.04, 0.04, 0.22, null], "600 K": [-0.14, -0.01, 0.21, null], "900 K": [-0.25, -0.07, 0.19, null]}, "conductivity_mass_in_electron_masses": {"300 K": [0.34, 0.35, 0.38, null], "600 K": [0.36, 0.36, 0.39, null], "900 K": [0.37, 0.37, 0.4, null]}, "seebeck_mass_in_electron_masses": {"300 K": [0.33, 0.34, 0.34, null], "600 K": [0.34, 0.34, 0.35, null], "900 K": [0.34, 0.34, 0.35, null]}, "highest_power_factor_over_relaxation_time_1e10_W_per_m_K2_s": {"300 K": 2.4, "600 K": 6.5, "900 K": 12}, "doping_at_that_power_factor_per_cm3": {"300 K": 2e+19, "600 K": 5e+19, "900 K": 9e+19}, "seebeck_coefficient_at_that_power_factor_microvolt_per_K": {"300 K": -129, "600 K": -136, "900 K": -136}, "gap_of_these_bands_eV": 2.85}, "structure": {"cell": {"a": 6.336, "c": 10.304}, "sites": [["Ba", "2b", "1/3", "2/3", 0], ["Y", "2b", "1/3", "2/3", 0.3488], ["Zn", "6c", 0.1708, 0.8292, 0.6643], ["Ga", "2a", 0, 0, 0.4137], ["O", "2a", 0, 0, 0.2326], ["O", "6c", 0.1588, 0.8412, 0.4719], ["O", "6c", 0.4929, 0.5071, 0.2144]], "relaxed_in": "r²SCAN", "starting_structure": "a calculated one from the Materials Project"}, "ground_state": {"method": "r²SCAN", "program": "dft", "energy_above_hull_meV_per_atom": 0, "magnetic_order": "none"}, "notes_on_the_results": {"notes": ["The bands have a gap of 2.85 eV, against a gap of 2.86 eV without spin–orbit coupling.", "Within 0.3 eV of their bottom, the conduction bands have minima at Γ (one valley).", "The sums count the calculated bands' states within 1.2 eV of the band edges, with BoltzTraP2's limit on the Fermi function's argument (fd._FD_XMAX) set to 60. For the second set, our script finds the mean squared velocity at each energy in bins of 0.005 meV, on up to eight randomly shifted k-meshes.", "BoltzTraP2 interpolated the bands from 81 k-points that symmetry leaves distinct, and misses further points near the edges by about 1 meV. The crystal's lattice planes lie up to 10.3 Å apart, so each k-point near a band edge was put on a line of 16 across the zone, at right angles to those planes. As a check, the sums were repeated with lines of half as many, and with a Fourier series that is smoother from one line to the next, each time with other random shifts. That changes the given tables of Seebeck coefficients and conductivities by 3% or less, with a coefficient's size taken as at least 86 μV/K and at most 500.", "A null Seebeck coefficient at one doping is where the Fermi level would lie over 0.5 eV beyond the gap, which wasn't calculated."]}, "run_times": {"this_property": ["r²SCAN+SOC single point with band energies, 3 runs (26 atoms, 48 k-points): from 22 s (bands at 6 k-points) to 46 s (bands at 21 k-points) on 16 vCPUs (AMD EPYC), summing to 1.8 min.", "r²SCAN+SOC single point with band energies (26 atoms, 48 k-points, bands at 53 k-points): 2.8 min on 16 vCPUs (Intel Xeon).", "BoltzTraP2, band interpolation and Boltzmann transport, 3 runs (26 atoms, 36 bands): from 20 s to 32 s (both of those: 81 irreducible k-points) on 4 vCPUs (AMD EPYC), summing to 82 s.", "BoltzTraP2, band interpolation and search for valleys (26 atoms, 36 bands, 34 irreducible k-points): 3 s on 4 vCPUs (AMD EPYC).", "Together these used 79 vCPU-minutes."]}}